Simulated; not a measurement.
{"formula": "V2WMo5", "space_group": "I4/mmm", "property": "plasma frequency and Fermi velocity", "method": {"name": "r²SCAN", "program": "The DFT code and BoltzTraP2 26.3.1", "known_error": "In our tests on 28 metals, its plasma frequencies missed the measured ones by 13% in the median and were mostly too high, most of all in the magnets Fe and FeSn, at 1.7 and 2.6 times the measured."}, "notes": ["BoltzTraP2 interpolated the bands from 1063 irreducible k-points. The sums over the Fermi surface are at 300 K, without spin–orbit coupling. The plasma frequency is Drude's, unscreened. All electrons are taken to have one mean free path λ, which isn't calculated. Correlations that make electrons heavier are left out."], "structure": {"cell": {"a": 6.218, "c": 6.229}, "sites": [["V", "4c", 0, 0.5, 0], ["W", "2a", 0, 0, 0], ["Mo", "2b", 0, 0, 0.5], ["Mo", "8f", 0.25, 0.25, 0.25]], "relaxed_in": "r²SCAN", "starting_structure": "a calculated one from the Alexandria database"}, "values": {"plasma_frequency_eV": 6.7, "rms_fermi_velocity_1e5_m_per_s": 7.72, "resistivity_times_mean_free_path_1e-16_ohm_m2": 9.19, "lowest_plasma_frequency_eV": 6.69, "highest_plasma_frequency_eV": 6.72, "resistivity_times_mean_free_path_along_best_axis_1e-16_ohm_m2": 9.16, "resistivity_times_mean_free_path_along_worst_axis_1e-16_ohm_m2": 9.25}, "ground_state": {"method": "r²SCAN", "program": "dft", "energy_above_hull_meV_per_atom": 5, "magnetic_order": "none"}, "notes_on_the_results": {"notes": ["The plasma frequency is 6.69 eV in the ab plane and 6.72 along c, with a root mean square of 6.70. On their own k-mesh, these sums have 0.43 states per eV and atom at the Fermi level.", "The resistivity times λ is 9.16 × 10⁻¹⁶ Ω m² in the ab plane and 9.25 along c, with a harmonic mean of 9.19."]}, "run_times": {"this_property": ["r²SCAN single point with band energies, 2 runs (8 atoms, 8×8×8 k-mesh): 13 s (bands at 75 k-points) and 19 s (bands at 163 k-points) on 4 vCPUs (AMD EPYC).", "r²SCAN single point with band energies, 5 runs (8 atoms, 8×8×8 k-mesh): from 10 s (bands at 405 k-points) to 14 s (bands at 1,063 k-points) on 16 vCPUs (AMD EPYC), summing to 61 s.", "BoltzTraP2, band interpolation and Boltzmann transport, 4 runs (8 atoms, 13 bands): from 16 s (405 irreducible k-points) to 29 s (1,063 irreducible k-points) on 4 vCPUs (AMD EPYC), summing to 89 s.", "Together these used 24 vCPU-minutes."]}}